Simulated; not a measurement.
{"formula": "Y3Ag4AsS8", "space_group": "R-3m", "property": "spin–orbit splittings at the band edges", "method": {"name": "r²SCAN with spin–orbit coupling", "program": "dft", "known_error": "In our tests on 11 semiconductors with no atom heavier than tellurium, r²SCAN's split-off energies were typically 5% under the measured ones (in Carrier and Wei, arXiv:cond-mat/0403409), while its gaps are usually too narrow, and its spin splittings have had only one test against measurement (Sakano et al., arXiv:1205.3005)."}, "notes": ["The bands, and so the gap, were made self-consistent with spin–orbit coupling, with no atom moved.", "The crystal has an inversion, which with time reversal keeps every level twofold, so no band's spins are split.", "Coordinates of k are in the reciprocal axes of the conventional cell.", "The remaining notes are on the crystal's structure and ground state.", "r²SCAN puts Cu's and Ag's filled d levels too high, so such a compound's gap is typically 0.6 to 1.1 eV too narrow, and can close."], "values": {"r²SCAN_gap_without_the_coupling_eV": 0.81, "r²SCAN_gap_with_the_coupling_eV": 0.8, "valence_top_at": "zone-boundary point k = (0, 0.5, 1)", "conduction_bottom_at": "zone-boundary point k = (0, 0, 1.5)", "valence_spin_splitting_meV": 0, "valence_spin_splitting_coefficient_α_eV_Å": 0, "conduction_spin_splitting_meV": 0, "conduction_spin_splitting_coefficient_α_eV_Å": 0}, "structure": {"cell": {"a": 7.889, "c": 18.601}, "sites": [["Ag", "3a", 0, 0, 0], ["Ag", "9e", 0.5, 0, 0], ["Y", "9d", 0.5, 0, 0.5], ["As", "3b", 0, 0, 0.5], ["S", "6c", 0, 0, 0.2464], ["S", "18h", 0.1607, 0.8393, 0.5789]], "relaxed_in": "r²SCAN", "starting_structure": "a calculated one from the Alexandria database"}, "ground_state": {"method": "r²SCAN", "program": "dft", "energy_above_hull_meV_per_atom": 72, "magnetic_order": "none"}, "notes_on_the_results": {"notes": ["Without the coupling, neither edge is a threefold level that lies clear of the other bands, so no split-off energy is given."]}, "run_times": {"this_property": ["r²SCAN+SOC single point with band energies (16 atoms, 4×4×4 k-mesh, with a search for the band edges over many further k-points): 18 s on 16 vCPUs (AMD EPYC)."]}}